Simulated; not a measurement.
{"material": "amorphous Al₀.₆Sr₀.₄O₁.₃ on GaN", "family": "amorphous insulators on GaN and silicon carbide", "design": {"channel": "GaN", "host": "Al", "guest": "Sr", "share": 0.4, "nitrogen": 0}, "what": "one periodic stack of amorphous Al₀.₆Sr₀.₄O₁.₃ and GaN(0001), with two interfaces", "formula": "Al32Ga120Sr21H18N120O78", "method": "Quenched from the melt with the learned potential PET-MAD, and partly relaxed in r²SCAN with the channel's inner planes held. The barriers use this stack's line-up, HSE06 edges for the channel, and dielectric-dependent PBE0 edges for the vibrating glass. The channel is two mirrored halves, whose backs are capped with hydrogen and face each other across a gap.", "check_against_measurements": {"summary": "Barriers for holes were compared with 18 photoemission values from three groups, mostly of simple oxides on GaN. A change of insulator within one group's values was 0.63 eV off, against 1.03 eV for predicting no change, but among the metal oxides alone it was hardly better than predicting no change. Barriers for electrons failed the same check (1.6 eV off, no better than no change), and oxynitrides, the interface's own dipole and the other properties are unchecked.", "properties": {"barrier for holes": {"bar": "missed, with an error in a change of 0.63 eV, where 0.5 was allowed and predicting no change gives 1.03", "least_change_taken_as_resolved": "0.65 eV"}}, "failed": {"barrier for electrons": "an error in a change of 1.63 eV, against a bar of 0.50 and 1.60 for predicting no change"}}, "caveats": ["The hybrid's gaps of these glasses can miss those of real films by about 2 eV either way. Silica's is 9.9 eV against a measured 8.9 (Afanas'ev and Stesmans, 2000), and MgO's barriers on GaN are 2.3 eV for holes and 0.1 for electrons, against a measured 1.2 and 2.8 (Supardan and colleagues, 2019)."], "caution": "Some of these results are doubtful; see the notes after them.", "against_photoemission": "This very pair wasn't compared. In the check's Al₂O₃ on GaN, the insulator's conduction edge over the channel's valence edge is 0.13 eV above the median of 3 series of measurements (whose values span 0.8 eV), and the barrier for holes is within 0.1 eV of the median of 2 series of measurements (whose values span 0.8 eV). In the check's Al₀.₆₄Ti₀.₃₆O₁.₆₈ on GaN, the insulator's conduction edge over the channel's valence edge is 1.55 eV above one group's measured value, and the barrier for holes is 0.66 eV above one group's measured value. This design may miss by another amount.", "quench_ps": 13.8, "barriers_ev": {"electrons": 2.698, "holes": 0.306}, "r2scan_gap_at_one_k_point_ev": 1.491, "largest_force_left_ev_angstrom": 0.157, "structure_from_learned_potential": {"lattice_angstrom": [[9.567, 5.524, 0.0], [-9.567, 5.524, 0.0], [0.0, 0.0, 49.089]], "sites_fractional": [["Ga", 0.0006, 0.5008, 0.5683], ["Ga", 0.1668, 0.8342, 0.5728], ["Ga", 0.9921, 0.9954, 0.5729], ["Ga", 0.1653, 0.3362, 0.5648], ["Ga", 0.3336, 0.6714, 0.5695], ["Ga", 0.3312, 0.1666, 0.5753], ["Ga", 0.5037, 0.501, 0.5741], ["Ga", 0.6617, 0.8319, 0.5692], ["Ga", 0.4987, 0.0072, 0.5693], ["Ga", 0.6658, 0.3352, 0.5736], ["Ga", 0.8347, 0.6666, 0.571], ["Ga", 0.8319, 0.1641, 0.5723], ["N", 0.168, 0.6703, 0.557], ["N", 0.3285, 0.0024, 0.5587], ["N", 0.162, 0.1653, 0.5601], ["N", 0.3363, 0.5026, 0.5596], ["N", 0.4982, 0.8368, 0.557], ["N", 0.4974, 0.3322, 0.5599], ["N", 0.6659, 0.6669, 0.5583], ["N", 0.8306, 0.9988, 0.5581], ["N", 0.6704, 0.1727, 0.5589], ["N", 0.8312, 0.4976, 0.5579], ["N", 0.0011, 0.8357, 0.5591], ["N", 0.996, 0.3289, 0.5571], ["Ga", 0.1671, 0.6683, 0.518], ["Ga", 0.3318, 0.0001, 0.519], ["Ga", 0.1665, 0.1641, 0.5188], ["Ga", 0.3362, 0.502, 0.5182], ["Ga", 0.5002, 0.8343, 0.5178], ["Ga", 0.4997, 0.3327, 0.5199], ["Ga", 0.6667, 0.6663, 0.5187], ["Ga", 0.8335, 0.0002, 0.5186], ["Ga", 0.6678, 0.1685, 0.5189], ["Ga", 0.8318, 0.4991, 0.5185], ["Ga", 0.0004, 0.8335, 0.5191], ["Ga", 0.9977, 0.3321, 0.5173], ["N", 0.0, 0.5, 0.5056], ["N", 0.1667, 0.8333, 0.5056], ["N", 0.0, 0.0, 0.5056], ["N", 0.1667, 0.3333, 0.5056], ["N", 0.3333, 0.6667, 0.5056], ["N", 0.3333, 0.1667, 0.5056], ["N", 0.5, 0.5, 0.5056], ["N", 0.6667, 0.8333, 0.5056], ["N", 0.5, 0.0, 0.5056], ["N", 0.6667, 0.3333, 0.5056], ["N", 0.8333, 0.6667, 0.5056], ["N", 0.8333, 0.1667, 0.5056], ["Ga", 0.0, 0.5, 0.4658], ["Ga", 0.1667, 0.8333, 0.4658], ["Ga", 0.0, 0.0, 0.4658], ["Ga", 0.1667, 0.3333, 0.4658], ["Ga", 0.3333, 0.6667, 0.4658], ["Ga", 0.3333, 0.1667, 0.4658], ["Ga", 0.5, 0.5, 0.4658], ["Ga", 0.6667, 0.8333, 0.4658], ["Ga", 0.5, 0.0, 0.4658], ["Ga", 0.6667, 0.3333, 0.4658], ["Ga", 0.8333, 0.6667, 0.4658], ["Ga", 0.8333, 0.1667, 0.4658], ["N", 0.1667, 0.6667, 0.4527], ["N", 0.3333, 1.0, 0.4527], ["N", 0.1667, 0.1667, 0.4527], ["N", 0.3333, 0.5, 0.4527], ["N", 0.5, 0.8333, 0.4527], ["N", 0.5, 0.3333, 0.4527], ["N", 0.6667, 0.6667, 0.4527], ["N", 0.8333, 1.0, 0.4527], ["N", 0.6667, 0.1667, 0.4527], ["N", 0.8333, 0.5, 0.4527], ["N", 0.0, 0.8333, 0.4527], ["N", 1.0, 0.3333, 0.4527], ["Ga", 0.1667, 0.6667, 0.4128], ["Ga", 0.3333, 1.0, 0.4128], ["Ga", 0.1667, 0.1667, 0.4128], ["Ga", 0.3333, 0.5, 0.4128], ["Ga", 0.5, 0.8333, 0.4128], ["Ga", 0.5, 0.3333, 0.4128], ["Ga", 0.6667, 0.6667, 0.4128], ["Ga", 0.8333, 1.0, 0.4128], ["Ga", 0.6667, 0.1667, 0.4128], ["Ga", 0.8333, 0.5, 0.4128], ["Ga", 0.0, 0.8333, 0.4128], ["Ga", 1.0, 0.3333, 0.4128], ["N", 0.0, 0.5, 0.3998], ["N", 0.1667, 0.8333, 0.3998], ["N", 0.0, 0.0, 0.3998], ["N", 0.1667, 0.3333, 0.3998], ["N", 0.3333, 0.6667, 0.3998], ["N", 0.3333, 0.1667, 0.3998], ["N", 0.5, 0.5, 0.3998], ["N", 0.6667, 0.8333, 0.3998], ["N", 0.5, 0.0, 0.3998], ["N", 0.6667, 0.3333, 0.3998], ["N", 0.8333, 0.6667, 0.3998], ["N", 0.8333, 0.1667, 0.3998], ["Ga", 0.0, 0.5, 0.3599], ["Ga", 0.1667, 0.8333, 0.3599], ["Ga", 0.0, 0.0, 0.3599], ["Ga", 0.1667, 0.3333, 0.3599], ["Ga", 0.3333, 0.6667, 0.3599], ["Ga", 0.3333, 0.1667, 0.3599], ["Ga", 0.5, 0.5, 0.3599], ["Ga", 0.6667, 0.8333, 0.3599], ["Ga", 0.5, 0.0, 0.3599], ["Ga", 0.6667, 0.3333, 0.3599], ["Ga", 0.8333, 0.6667, 0.3599], ["Ga", 0.8333, 0.1667, 0.3599], ["N", 0.1667, 0.6667, 0.3469], ["N", 0.3333, 1.0, 0.3469], ["N", 0.1667, 0.1667, 0.3469], ["N", 0.3333, 0.5, 0.3469], ["N", 0.5, 0.8333, 0.3469], ["N", 0.5, 0.3333, 0.3469], ["N", 0.6667, 0.6667, 0.3469], ["N", 0.8333, 1.0, 0.3469], ["N", 0.6667, 0.1667, 0.3469], ["N", 0.8333, 0.5, 0.3469], ["N", 0.0, 0.8333, 0.3469], ["N", 1.0, 0.3333, 0.3469], ["H", 0.3333, 1.0, 0.3261], ["H", 0.1667, 0.1667, 0.3261], ["H", 0.3333, 0.5, 0.3261], ["H", 0.5, 0.8333, 0.3261], ["H", 0.6667, 0.6667, 0.3261], ["H", 0.6667, 0.1667, 0.3261], ["H", 0.8333, 0.5, 0.3261], ["H", 0.0, 0.8333, 0.3261], ["H", 1.0, 0.3333, 0.3261], ["Ga", 0.9996, 0.5011, 0.0011], ["Ga", 0.165, 0.8334, 0.9999], ["Ga", 0.001, 0.0046, 0.9979], ["Ga", 0.1657, 0.334, 0.998], ["Ga", 0.3355, 0.6722, 0.0003], ["Ga", 0.3344, 0.1715, 0.0005], ["Ga", 0.4996, 0.502, 0.001], ["Ga", 0.6691, 0.8361, 0.0015], ["Ga", 0.5006, 0.0054, 0.0012], ["Ga", 0.6714, 0.3358, 0.0021], ["Ga", 0.8347, 0.671, 0.0005], ["Ga", 0.8362, 0.1682, 0.9992], ["N", 0.1679, 0.6684, 0.0129], ["N", 0.3301, 0.0014, 0.0129], ["N", 0.1664, 0.168, 0.0125], ["N", 0.3322, 0.5034, 0.0126], ["N", 0.5023, 0.8383, 0.0132], ["N", 0.5033, 0.3373, 0.0135], ["N", 0.6672, 0.667, 0.0135], ["N", 0.8348, 0.0023, 0.013], ["N", 0.6685, 0.1669, 0.0138], ["N", 0.8345, 0.505, 0.0138], ["N", 0.002, 0.8376, 0.0126], ["N", 0.0031, 0.3365, 0.013], ["Ga", 0.1669, 0.6669, 0.053], ["Ga", 0.3325, 0.0001, 0.053], ["Ga", 0.1661, 0.1666, 0.0524], ["Ga", 0.3324, 0.4999, 0.0526], ["Ga", 0.5005, 0.834, 0.0532], ["Ga", 0.5004, 0.3338, 0.0533], ["Ga", 0.6669, 0.6664, 0.0533], ["Ga", 0.8342, 0.0009, 0.0527], ["Ga", 0.6675, 0.1663, 0.0533], ["Ga", 0.8336, 0.501, 0.0534], ["Ga", 0.0006, 0.8347, 0.0526], ["Ga", 0.0009, 0.3335, 0.0526], ["N", 0.0, 0.5, 0.0659], ["N", 0.1667, 0.8333, 0.0659], ["N", 0.0, 0.0, 0.0659], ["N", 0.1667, 0.3333, 0.0659], ["N", 0.3333, 0.6667, 0.0659], ["N", 0.3333, 0.1667, 0.0659], ["N", 0.5, 0.5, 0.0659], ["N", 0.6667, 0.8333, 0.0659], ["N", 0.5, 0.0, 0.0659], ["N", 0.6667, 0.3333, 0.0659], ["N", 0.8333, 0.6667, 0.0659], ["N", 0.8333, 0.1667, 0.0659], ["Ga", 0.0, 0.5, 0.1058], ["Ga", 0.1667, 0.8333, 0.1058], ["Ga", 0.0, 0.0, 0.1058], ["Ga", 0.1667, 0.3333, 0.1058], ["Ga", 0.3333, 0.6667, 0.1058], ["Ga", 0.3333, 0.1667, 0.1058], ["Ga", 0.5, 0.5, 0.1058], ["Ga", 0.6667, 0.8333, 0.1058], ["Ga", 0.5, 0.0, 0.1058], ["Ga", 0.6667, 0.3333, 0.1058], ["Ga", 0.8333, 0.6667, 0.1058], ["Ga", 0.8333, 0.1667, 0.1058], ["N", 0.1667, 0.6667, 0.1189], ["N", 0.3333, 1.0, 0.1189], ["N", 0.1667, 0.1667, 0.1189], ["N", 0.3333, 0.5, 0.1189], ["N", 0.5, 0.8333, 0.1189], ["N", 0.5, 0.3333, 0.1189], ["N", 0.6667, 0.6667, 0.1189], ["N", 0.8333, 1.0, 0.1189], ["N", 0.6667, 0.1667, 0.1189], ["N", 0.8333, 0.5, 0.1189], ["N", 0.0, 0.8333, 0.1189], ["N", 1.0, 0.3333, 0.1189], ["Ga", 0.1667, 0.6667, 0.1587], ["Ga", 0.3333, 1.0, 0.1587], ["Ga", 0.1667, 0.1667, 0.1587], ["Ga", 0.3333, 0.5, 0.1587], ["Ga", 0.5, 0.8333, 0.1587], ["Ga", 0.5, 0.3333, 0.1587], ["Ga", 0.6667, 0.6667, 0.1587], ["Ga", 0.8333, 1.0, 0.1587], ["Ga", 0.6667, 0.1667, 0.1587], ["Ga", 0.8333, 0.5, 0.1587], ["Ga", 0.0, 0.8333, 0.1587], ["Ga", 1.0, 0.3333, 0.1587], ["N", 0.0, 0.5, 0.1718], ["N", 0.1667, 0.8333, 0.1718], ["N", 0.0, 0.0, 0.1718], ["N", 0.1667, 0.3333, 0.1718], ["N", 0.3333, 0.6667, 0.1718], ["N", 0.3333, 0.1667, 0.1718], ["N", 0.5, 0.5, 0.1718], ["N", 0.6667, 0.8333, 0.1718], ["N", 0.5, 0.0, 0.1718], ["N", 0.6667, 0.3333, 0.1718], ["N", 0.8333, 0.6667, 0.1718], ["N", 0.8333, 0.1667, 0.1718], ["Ga", 0.0, 0.5, 0.2116], ["Ga", 0.1667, 0.8333, 0.2116], ["Ga", 0.0, 0.0, 0.2116], ["Ga", 0.1667, 0.3333, 0.2116], ["Ga", 0.3333, 0.6667, 0.2116], ["Ga", 0.3333, 0.1667, 0.2116], ["Ga", 0.5, 0.5, 0.2116], ["Ga", 0.6667, 0.8333, 0.2116], ["Ga", 0.5, 0.0, 0.2116], ["Ga", 0.6667, 0.3333, 0.2116], ["Ga", 0.8333, 0.6667, 0.2116], ["Ga", 0.8333, 0.1667, 0.2116], ["N", 0.1667, 0.6667, 0.2247], ["N", 0.3333, 1.0, 0.2247], ["N", 0.1667, 0.1667, 0.2247], ["N", 0.3333, 0.5, 0.2247], ["N", 0.5, 0.8333, 0.2247], ["N", 0.5, 0.3333, 0.2247], ["N", 0.6667, 0.6667, 0.2247], ["N", 0.8333, 1.0, 0.2247], ["N", 0.6667, 0.1667, 0.2247], ["N", 0.8333, 0.5, 0.2247], ["N", 0.0, 0.8333, 0.2247], ["N", 1.0, 0.3333, 0.2247], ["H", 0.3333, 1.0, 0.2455], ["H", 0.1667, 0.1667, 0.2455], ["H", 0.3333, 0.5, 0.2455], ["H", 0.5, 0.8333, 0.2455], ["H", 0.6667, 0.6667, 0.2455], ["H", 0.6667, 0.1667, 0.2455], ["H", 0.8333, 0.5, 0.2455], ["H", 0.0, 0.8333, 0.2455], ["H", 1.0, 0.3333, 0.2455], ["Al", 0.0432, 0.3938, 0.8481], ["O", 0.3109, 0.1597, 0.6118], ["Al", 0.8409, 0.3317, 0.9492], ["O", 0.8084, 0.8456, 0.9136], ["Al", 0.9026, 0.2797, 0.7946], ["O", 0.333, 0.3435, 0.9127], ["O", 0.4785, 0.51, 0.9626], ["O", 0.955, 0.9777, 0.6107], ["O", 0.526, 0.1144, 0.7488], ["O", 0.1967, 0.2946, 0.7275], ["O", 0.1536, 0.7974, 0.6099], ["Al", 0.5959, 0.1894, 0.7813], ["O", 0.4933, 0.8791, 0.6539], ["Al", 0.6517, 0.468, 0.7695], ["O", 0.3194, 0.7088, 0.8719], ["O", 0.0427, 0.4947, 0.6035], ["O", 0.1504, 0.0346, 0.7271], ["Sr", 0.4441, 0.8507, 0.7739], ["Al", 0.9053, 0.0015, 0.8117], ["Sr", 0.0373, 0.197, 0.9184], ["O", 0.8781, 0.3379, 0.9152], ["Al", 0.7831, 0.7608, 0.7719], ["O", 0.3412, 0.2351, 0.8427], ["O", 0.3198, 0.1814, 0.7844], ["Sr", 0.288, 0.9713, 0.8229], ["O", 0.7543, 0.4557, 0.8745], ["Al", 0.1601, 0.1842, 0.8519], ["O", 0.9748, 0.9913, 0.961], ["O", 0.1348, 0.3219, 0.863], ["O", 0.3752, 0.2129, 0.9632], ["O", 0.0863, 0.8238, 0.6849], ["O", 0.3527, 0.8962, 0.9145], ["O", 0.892, 0.289, 0.83], ["O", 0.1638, 0.549, 0.83], ["O", 0.1851, 0.3234, 0.9614], ["O", 0.177, 0.1199, 0.6771], ["O", 0.384, 0.0531, 0.694], ["O", 0.7384, 0.1648, 0.6708], ["O", 0.5126, 0.6622, 0.9156], ["Al", 0.4118, 0.3055, 0.8096], ["O", 0.9323, 0.9086, 0.7847], ["O", 0.5397, 0.0515, 0.8036], ["O", 0.4395, 0.0022, 0.861], ["Sr", 0.0875, 0.8023, 0.7546], ["Al", 0.6503, 0.9801, 0.6734], ["O", 0.1124, 0.0759, 0.8807], ["O", 0.8131, 0.7783, 0.7368], ["O", 0.5824, 0.3339, 0.7961], ["O", 0.5387, 0.519, 0.6105], ["Sr", 0.1752, 0.4957, 0.7334], ["O", 0.0602, 0.4127, 0.7808], ["Sr", 0.355, 0.125, 0.8891], ["O", 0.7632, 0.9329, 0.6563], ["Al", 0.167, 0.6496, 0.6187], ["O", 0.7808, 0.3014, 0.7749], ["O", 0.4667, 0.0148, 0.9636], ["O", 0.693, 0.4188, 0.7382], ["O", 0.6468, 0.6549, 0.8723], ["Al", 0.8935, 0.4731, 0.8936], ["O", 0.464, 0.4862, 0.814], ["Sr", 0.2826, 0.7736, 0.685], ["Sr", 0.3742, 0.5201, 0.8732], ["O", 0.8347, 0.6455, 0.6075], ["Sr", 0.7705, 0.9822, 0.741], ["Al", 0.8431, 0.3991, 0.743], ["Al", 0.1602, 0.6646, 0.857], ["Al", 0.1993, 0.993, 0.6955], ["O", 0.2065, 0.7484, 0.7904], ["O", 0.3726, 0.7174, 0.9619], ["O", 0.27, 0.4445, 0.6387], ["Al", 0.4934, 0.8628, 0.6187], ["Sr", 0.7064, 0.5474, 0.8354], ["O", 0.7792, 0.6139, 0.7861], ["Sr", 0.4978, 0.6085, 0.6535], ["Sr", 0.8724, 0.3532, 0.6367], ["O", 0.585, 0.9535, 0.7075], ["O", 0.6433, 0.8536, 0.607], ["O", 0.8469, 0.1518, 0.6099], ["Sr", 0.404, 0.2606, 0.7355], ["O", 0.0789, 0.1196, 0.8209], ["O", 0.6662, 0.8028, 0.9638], ["O", 0.6691, 0.3499, 0.6123], ["Al", 0.6848, 0.5141, 0.6234], ["Al", 0.8321, 0.8417, 0.9483], ["O", 0.9665, 0.5038, 0.9636], ["O", 0.5426, 0.2483, 0.9178], ["Al", 0.8886, 0.221, 0.6928], ["Al", 0.182, 0.5789, 0.7951], ["Al", 0.3369, 0.8517, 0.9477], ["O", 0.0271, 0.3258, 0.6708], ["O", 0.3444, 0.7045, 0.6078], ["Al", 0.103, 0.148, 0.7075], ["O", 0.0334, 0.505, 0.8728], ["O", 0.1271, 0.599, 0.6524], ["Al", 0.5149, 0.1874, 0.9497], ["O", 0.9261, 0.0918, 0.7045], ["O", 0.3313, 0.5964, 0.7777], ["Sr", 0.4723, 0.1452, 0.6414], ["O", 0.6221, 0.7591, 0.7788], ["Sr", 0.1124, 0.1684, 0.7717], ["O", 0.5013, 0.012, 0.6064], ["O", 0.8674, 0.1082, 0.788], ["Al", 0.5006, 0.6745, 0.9496], ["O", 0.5062, 0.4811, 0.7596], ["O", 0.855, 0.195, 0.9629], ["O", 0.8781, 0.2911, 0.7232], ["Al", 0.4297, 0.8775, 0.8843], ["Al", 0.1835, 0.4798, 0.664], ["Sr", 0.8312, 0.6294, 0.7053], ["Al", 0.3405, 0.3444, 0.9475], ["Al", 0.8047, 0.9833, 0.6225], ["O", 0.1617, 0.7965, 0.9611], ["Al", 0.9902, 0.6617, 0.9478], ["O", 0.8579, 0.6982, 0.9618], ["O", 0.9375, 0.6231, 0.9147], ["Sr", 0.9826, 0.8096, 0.6403], ["Sr", 0.6777, 0.0602, 0.8451], ["Sr", 0.1457, 0.206, 0.6349], ["Sr", 0.641, 0.498, 0.9114], ["Al", 0.6499, 0.7835, 0.8941], ["O", 0.3039, 0.5718, 0.6895], ["O", 0.9811, 0.5686, 0.7354], ["O", 0.1072, 0.7841, 0.851], ["O", 0.707, 0.5544, 0.6581], ["Al", 0.4798, 0.5828, 0.7837], ["O", 0.3192, 0.8464, 0.7323], ["O", 0.68, 0.314, 0.9645], ["O", 0.8081, 0.9233, 0.8399], ["Al", 0.4637, 0.0033, 0.7207], ["O", 0.6022, 0.9057, 0.8856], ["Sr", 0.9405, 0.8409, 0.8717]]}, "structure_after_r2scan": {"lattice_angstrom": [[9.567, 5.524, 0.0], [-9.567, 5.524, 0.0], [0.0, 0.0, 49.089]], "sites_fractional": [["Ga", 0.9976, 0.4966, 0.5684], ["Ga", 0.165, 0.8292, 0.5739], ["Ga", 0.9922, 0.9919, 0.5725], ["Ga", 0.1647, 0.3336, 0.5659], ["Ga", 0.3314, 0.6667, 0.5695], ["Ga", 0.3317, 0.1632, 0.5751], ["Ga", 0.5036, 0.4974, 0.5743], ["Ga", 0.6611, 0.8283, 0.5687], ["Ga", 0.4974, 0.0018, 0.5706], ["Ga", 0.6651, 0.3308, 0.5734], ["Ga", 0.8338, 0.6635, 0.5715], ["Ga", 0.8312, 0.1599, 0.5724], ["N", 0.166, 0.6662, 0.5572], ["N", 0.328, 0.9974, 0.5591], ["N", 0.1623, 0.163, 0.5602], ["N", 0.3361, 0.4993, 0.5595], ["N", 0.4966, 0.8329, 0.5571], ["N", 0.4972, 0.329, 0.5597], ["N", 0.6656, 0.6636, 0.5583], ["N", 0.8303, 0.9955, 0.5577], ["N", 0.6682, 0.1671, 0.5592], ["N", 0.8296, 0.4949, 0.5578], ["N", 0.0009, 0.8318, 0.5592], ["N", 0.9952, 0.3255, 0.5572], ["Ga", 0.1669, 0.6681, 0.5182], ["Ga", 0.3318, 0.9994, 0.5195], ["Ga", 0.1665, 0.1642, 0.5191], ["Ga", 0.336, 0.5014, 0.5185], ["Ga", 0.4998, 0.8342, 0.518], ["Ga", 0.4997, 0.3324, 0.5199], ["Ga", 0.6668, 0.6658, 0.5188], ["Ga", 0.8335, 1.0, 0.5185], ["Ga", 0.6672, 0.1676, 0.5192], ["Ga", 0.8316, 0.499, 0.5186], ["Ga", 0.0005, 0.8328, 0.5194], ["Ga", 0.9979, 0.3318, 0.5177], ["N", 0.0, 0.5, 0.5056], ["N", 0.1667, 0.8333, 0.5056], ["N", 0.0, 0.0, 0.5056], ["N", 0.1667, 0.3333, 0.5056], ["N", 0.3333, 0.6667, 0.5056], ["N", 0.3333, 0.1667, 0.5056], ["N", 0.5, 0.5, 0.5056], ["N", 0.6667, 0.8333, 0.5056], ["N", 0.5, 0.0, 0.5056], ["N", 0.6667, 0.3333, 0.5056], ["N", 0.8333, 0.6667, 0.5056], ["N", 0.8333, 0.1667, 0.5056], ["Ga", 0.0, 0.5, 0.4658], ["Ga", 0.1667, 0.8333, 0.4658], ["Ga", 0.0, 0.0, 0.4658], ["Ga", 0.1667, 0.3333, 0.4658], ["Ga", 0.3333, 0.6667, 0.4658], ["Ga", 0.3333, 0.1667, 0.4658], ["Ga", 0.5, 0.5, 0.4658], ["Ga", 0.6667, 0.8333, 0.4658], ["Ga", 0.5, 0.0, 0.4658], ["Ga", 0.6667, 0.3333, 0.4658], ["Ga", 0.8333, 0.6667, 0.4658], ["Ga", 0.8333, 0.1667, 0.4658], ["N", 0.1667, 0.6667, 0.4527], ["N", 0.3333, 1.0, 0.4527], ["N", 0.1667, 0.1667, 0.4527], ["N", 0.3333, 0.5, 0.4527], ["N", 0.5, 0.8333, 0.4527], ["N", 0.5, 0.3333, 0.4527], ["N", 0.6667, 0.6667, 0.4527], ["N", 0.8333, 1.0, 0.4527], ["N", 0.6667, 0.1667, 0.4527], ["N", 0.8333, 0.5, 0.4527], ["N", 0.0, 0.8333, 0.4527], ["N", 1.0, 0.3333, 0.4527], ["Ga", 0.1667, 0.6667, 0.4128], ["Ga", 0.3333, 1.0, 0.4128], ["Ga", 0.1667, 0.1667, 0.4128], ["Ga", 0.3333, 0.5, 0.4128], ["Ga", 0.5, 0.8333, 0.4128], ["Ga", 0.5, 0.3333, 0.4128], ["Ga", 0.6667, 0.6667, 0.4128], ["Ga", 0.8333, 1.0, 0.4128], ["Ga", 0.6667, 0.1667, 0.4128], ["Ga", 0.8333, 0.5, 0.4128], ["Ga", 0.0, 0.8333, 0.4128], ["Ga", 1.0, 0.3333, 0.4128], ["N", 0.0, 0.5, 0.3998], ["N", 0.1667, 0.8333, 0.3998], ["N", 0.0, 0.0, 0.3998], ["N", 0.1667, 0.3333, 0.3998], ["N", 0.3333, 0.6667, 0.3998], ["N", 0.3333, 0.1667, 0.3998], ["N", 0.5, 0.5, 0.3998], ["N", 0.6667, 0.8333, 0.3998], ["N", 0.5, 0.0, 0.3998], ["N", 0.6667, 0.3333, 0.3998], ["N", 0.8333, 0.6667, 0.3998], ["N", 0.8333, 0.1667, 0.3998], ["Ga", 0.0, 0.5, 0.3599], ["Ga", 0.1667, 0.8333, 0.3599], ["Ga", 0.0, 0.0, 0.3599], ["Ga", 0.1667, 0.3333, 0.3599], ["Ga", 0.3333, 0.6667, 0.3599], ["Ga", 0.3333, 0.1667, 0.3599], ["Ga", 0.5, 0.5, 0.3599], ["Ga", 0.6667, 0.8333, 0.3599], ["Ga", 0.5, 0.0, 0.3599], ["Ga", 0.6667, 0.3333, 0.3599], ["Ga", 0.8333, 0.6667, 0.3599], ["Ga", 0.8333, 0.1667, 0.3599], ["N", 0.1667, 0.6667, 0.3469], ["N", 0.3333, 1.0, 0.3469], ["N", 0.1667, 0.1667, 0.3469], ["N", 0.3333, 0.5, 0.3469], ["N", 0.5, 0.8333, 0.3469], ["N", 0.5, 0.3333, 0.3469], ["N", 0.6667, 0.6667, 0.3469], ["N", 0.8333, 1.0, 0.3469], ["N", 0.6667, 0.1667, 0.3469], ["N", 0.8333, 0.5, 0.3469], ["N", 0.0, 0.8333, 0.3469], ["N", 1.0, 0.3333, 0.3469], ["H", 0.3333, 1.0, 0.3261], ["H", 0.1667, 0.1667, 0.3261], ["H", 0.3333, 0.5, 0.3261], ["H", 0.5, 0.8333, 0.3261], ["H", 0.6667, 0.6667, 0.3261], ["H", 0.6667, 0.1667, 0.3261], ["H", 0.8333, 0.5, 0.3261], ["H", 0.0, 0.8333, 0.3261], ["H", 1.0, 0.3333, 0.3261], ["Ga", 0.0014, 0.5009, 0.001], ["Ga", 0.1687, 0.8347, 0.0001], ["Ga", 0.001, 0.0026, 0.9969], ["Ga", 0.1669, 0.3331, 0.9983], ["Ga", 0.3363, 0.6712, 0.0008], ["Ga", 0.335, 0.1704, 0.0008], ["Ga", 0.5011, 0.5014, 0.0013], ["Ga", 0.6708, 0.8356, 0.001], ["Ga", 0.5026, 0.0048, 0.0011], ["Ga", 0.6704, 0.3353, 0.002], ["Ga", 0.8369, 0.6687, 0.0001], ["Ga", 0.837, 0.1699, 0.9981], ["N", 0.1691, 0.6683, 0.0132], ["N", 0.3328, 0.0017, 0.0132], ["N", 0.1659, 0.1654, 0.0125], ["N", 0.3337, 0.503, 0.013], ["N", 0.5044, 0.8381, 0.0133], ["N", 0.5032, 0.3367, 0.0139], ["N", 0.6699, 0.6669, 0.0134], ["N", 0.8362, 0.0034, 0.0123], ["N", 0.6695, 0.1672, 0.0137], ["N", 0.8354, 0.5034, 0.0138], ["N", 0.0034, 0.8368, 0.0124], ["N", 0.004, 0.3361, 0.0129], ["Ga", 0.1669, 0.6667, 0.053], ["Ga", 0.3329, 0.0002, 0.053], ["Ga", 0.1657, 0.166, 0.0522], ["Ga", 0.3324, 0.4997, 0.0527], ["Ga", 0.5009, 0.8342, 0.0531], ["Ga", 0.5004, 0.3338, 0.0533], ["Ga", 0.6673, 0.6664, 0.0531], ["Ga", 0.8345, 0.0014, 0.0522], ["Ga", 0.6677, 0.1663, 0.053], ["Ga", 0.8336, 0.5009, 0.0533], ["Ga", 0.0007, 0.8348, 0.0523], ["Ga", 0.0007, 0.3333, 0.0524], ["N", 0.0, 0.5, 0.0659], ["N", 0.1667, 0.8333, 0.0659], ["N", 0.0, 0.0, 0.0659], ["N", 0.1667, 0.3333, 0.0659], ["N", 0.3333, 0.6667, 0.0659], ["N", 0.3333, 0.1667, 0.0659], ["N", 0.5, 0.5, 0.0659], ["N", 0.6667, 0.8333, 0.0659], ["N", 0.5, 0.0, 0.0659], ["N", 0.6667, 0.3333, 0.0659], ["N", 0.8333, 0.6667, 0.0659], ["N", 0.8333, 0.1667, 0.0659], ["Ga", 0.0, 0.5, 0.1058], ["Ga", 0.1667, 0.8333, 0.1058], ["Ga", 0.0, 0.0, 0.1058], ["Ga", 0.1667, 0.3333, 0.1058], ["Ga", 0.3333, 0.6667, 0.1058], ["Ga", 0.3333, 0.1667, 0.1058], ["Ga", 0.5, 0.5, 0.1058], ["Ga", 0.6667, 0.8333, 0.1058], ["Ga", 0.5, 0.0, 0.1058], ["Ga", 0.6667, 0.3333, 0.1058], ["Ga", 0.8333, 0.6667, 0.1058], ["Ga", 0.8333, 0.1667, 0.1058], ["N", 0.1667, 0.6667, 0.1189], ["N", 0.3333, 1.0, 0.1189], ["N", 0.1667, 0.1667, 0.1189], ["N", 0.3333, 0.5, 0.1189], ["N", 0.5, 0.8333, 0.1189], ["N", 0.5, 0.3333, 0.1189], ["N", 0.6667, 0.6667, 0.1189], ["N", 0.8333, 1.0, 0.1189], ["N", 0.6667, 0.1667, 0.1189], ["N", 0.8333, 0.5, 0.1189], ["N", 0.0, 0.8333, 0.1189], ["N", 1.0, 0.3333, 0.1189], ["Ga", 0.1667, 0.6667, 0.1587], ["Ga", 0.3333, 1.0, 0.1587], ["Ga", 0.1667, 0.1667, 0.1587], ["Ga", 0.3333, 0.5, 0.1587], ["Ga", 0.5, 0.8333, 0.1587], ["Ga", 0.5, 0.3333, 0.1587], ["Ga", 0.6667, 0.6667, 0.1587], ["Ga", 0.8333, 1.0, 0.1587], ["Ga", 0.6667, 0.1667, 0.1587], ["Ga", 0.8333, 0.5, 0.1587], ["Ga", 0.0, 0.8333, 0.1587], ["Ga", 1.0, 0.3333, 0.1587], ["N", 0.0, 0.5, 0.1718], ["N", 0.1667, 0.8333, 0.1718], ["N", 0.0, 0.0, 0.1718], ["N", 0.1667, 0.3333, 0.1718], ["N", 0.3333, 0.6667, 0.1718], ["N", 0.3333, 0.1667, 0.1718], ["N", 0.5, 0.5, 0.1718], ["N", 0.6667, 0.8333, 0.1718], ["N", 0.5, 0.0, 0.1718], ["N", 0.6667, 0.3333, 0.1718], ["N", 0.8333, 0.6667, 0.1718], ["N", 0.8333, 0.1667, 0.1718], ["Ga", 0.0, 0.5, 0.2116], ["Ga", 0.1667, 0.8333, 0.2116], ["Ga", 0.0, 0.0, 0.2116], ["Ga", 0.1667, 0.3333, 0.2116], ["Ga", 0.3333, 0.6667, 0.2116], ["Ga", 0.3333, 0.1667, 0.2116], ["Ga", 0.5, 0.5, 0.2116], ["Ga", 0.6667, 0.8333, 0.2116], ["Ga", 0.5, 0.0, 0.2116], ["Ga", 0.6667, 0.3333, 0.2116], ["Ga", 0.8333, 0.6667, 0.2116], ["Ga", 0.8333, 0.1667, 0.2116], ["N", 0.1667, 0.6667, 0.2247], ["N", 0.3333, 1.0, 0.2247], ["N", 0.1667, 0.1667, 0.2247], ["N", 0.3333, 0.5, 0.2247], ["N", 0.5, 0.8333, 0.2247], ["N", 0.5, 0.3333, 0.2247], ["N", 0.6667, 0.6667, 0.2247], ["N", 0.8333, 1.0, 0.2247], ["N", 0.6667, 0.1667, 0.2247], ["N", 0.8333, 0.5, 0.2247], ["N", 0.0, 0.8333, 0.2247], ["N", 1.0, 0.3333, 0.2247], ["H", 0.3333, 1.0, 0.2455], ["H", 0.1667, 0.1667, 0.2455], ["H", 0.3333, 0.5, 0.2455], ["H", 0.5, 0.8333, 0.2455], ["H", 0.6667, 0.6667, 0.2455], ["H", 0.6667, 0.1667, 0.2455], ["H", 0.8333, 0.5, 0.2455], ["H", 0.0, 0.8333, 0.2455], ["H", 1.0, 0.3333, 0.2455], ["Al", 0.0389, 0.3668, 0.8492], ["O", 0.3144, 0.1509, 0.6115], ["Al", 0.8374, 0.3394, 0.9489], ["O", 0.7972, 0.8064, 0.9131], ["Al", 0.9006, 0.2454, 0.7962], ["O", 0.323, 0.3275, 0.9138], ["O", 0.4788, 0.5056, 0.9632], ["O", 0.9551, 0.9706, 0.6099], ["O", 0.5284, 0.0848, 0.748], ["O", 0.1961, 0.2612, 0.728], ["O", 0.1473, 0.7877, 0.6108], ["Al", 0.6001, 0.1581, 0.7802], ["O", 0.4951, 0.8475, 0.6542], ["Al", 0.654, 0.4373, 0.7682], ["O", 0.3345, 0.6958, 0.8701], ["O", 0.0323, 0.4868, 0.6037], ["O", 0.1526, 0.0019, 0.7267], ["Sr", 0.4423, 0.8155, 0.7729], ["Al", 0.9045, 0.9541, 0.8109], ["Sr", 0.0613, 0.1731, 0.9165], ["O", 0.847, 0.3666, 0.915], ["Al", 0.7814, 0.7306, 0.7684], ["O", 0.3412, 0.2105, 0.8426], ["O", 0.3156, 0.1522, 0.7854], ["Sr", 0.2961, 0.9481, 0.8216], ["O", 0.8084, 0.5306, 0.8726], ["Al", 0.1597, 0.1528, 0.852], ["O", 0.9713, 0.9815, 0.9599], ["O", 0.1208, 0.2823, 0.8637], ["O", 0.3756, 0.2089, 0.9637], ["O", 0.0869, 0.7946, 0.684], ["O", 0.3653, 0.8825, 0.9137], ["O", 0.8869, 0.2633, 0.8313], ["O", 0.1671, 0.5165, 0.8304], ["O", 0.1862, 0.3178, 0.9621], ["O", 0.1787, 0.0894, 0.6768], ["O", 0.3865, 0.0232, 0.6932], ["O", 0.7406, 0.1399, 0.6708], ["O", 0.4981, 0.6549, 0.9164], ["Al", 0.4179, 0.279, 0.8096], ["O", 0.9321, 0.8805, 0.7809], ["O", 0.5404, 0.0179, 0.802], ["O", 0.4537, 0.9857, 0.8598], ["Sr", 0.0892, 0.7704, 0.7556], ["Al", 0.6524, 0.9554, 0.6732], ["O", 0.1191, 0.05, 0.8817], ["O", 0.804, 0.7493, 0.7335], ["O", 0.5809, 0.2996, 0.7936], ["O", 0.5398, 0.5104, 0.6105], ["Sr", 0.1735, 0.4622, 0.7326], ["O", 0.0626, 0.3704, 0.7825], ["Sr", 0.3559, 0.0903, 0.8878], ["O", 0.7687, 0.9148, 0.6553], ["Al", 0.16, 0.6386, 0.6192], ["O", 0.785, 0.265, 0.7743], ["O", 0.4704, 0.0127, 0.9635], ["O", 0.6973, 0.3855, 0.7375], ["O", 0.6059, 0.6157, 0.8732], ["Al", 0.9231, 0.5068, 0.8927], ["O", 0.4674, 0.4583, 0.8115], ["Sr", 0.2826, 0.7455, 0.685], ["Sr", 0.3568, 0.4924, 0.8756], ["O", 0.8321, 0.6409, 0.6079], ["Sr", 0.7754, 0.959, 0.7406], ["Al", 0.8465, 0.3672, 0.7428], ["Al", 0.1738, 0.6442, 0.8555], ["Al", 0.2015, 0.9622, 0.6952], ["O", 0.2076, 0.711, 0.7904], ["O", 0.3747, 0.7142, 0.9629], ["O", 0.2704, 0.4256, 0.6371], ["Al", 0.4906, 0.8457, 0.619], ["Sr", 0.7089, 0.5912, 0.8332], ["O", 0.7826, 0.588, 0.7832], ["Sr", 0.4963, 0.5877, 0.6552], ["Sr", 0.8693, 0.3388, 0.6378], ["O", 0.5885, 0.926, 0.7072], ["O", 0.6429, 0.8457, 0.6062], ["O", 0.8433, 0.1422, 0.6097], ["Sr", 0.4016, 0.2236, 0.7369], ["O", 0.0725, 0.0719, 0.8225], ["O", 0.6678, 0.7964, 0.9637], ["O", 0.67, 0.3404, 0.6117], ["Al", 0.6847, 0.5026, 0.6231], ["Al", 0.8297, 0.8268, 0.9476], ["O", 0.9718, 0.5071, 0.9637], ["O", 0.5321, 0.2297, 0.9169], ["Al", 0.8937, 0.1938, 0.6918], ["Al", 0.1836, 0.5418, 0.7951], ["Al", 0.3446, 0.8485, 0.9474], ["O", 0.0271, 0.2998, 0.669], ["O", 0.3372, 0.6935, 0.6076], ["Al", 0.1049, 0.1152, 0.7078], ["O", 0.0479, 0.4885, 0.874], ["O", 0.1244, 0.5757, 0.6523], ["Al", 0.5136, 0.183, 0.9495], ["O", 0.9297, 0.0634, 0.7031], ["O", 0.3288, 0.5597, 0.776], ["Sr", 0.4691, 0.1345, 0.6421], ["O", 0.6215, 0.7268, 0.7776], ["Sr", 0.1138, 0.1508, 0.7736], ["O", 0.4969, 0.9966, 0.6078], ["O", 0.8602, 0.0702, 0.7919], ["Al", 0.5001, 0.6689, 0.9502], ["O", 0.5109, 0.4524, 0.7571], ["O", 0.8521, 0.2018, 0.962], ["O", 0.8871, 0.2649, 0.7224], ["Al", 0.442, 0.8622, 0.8835], ["Al", 0.1817, 0.4563, 0.6625], ["Sr", 0.8319, 0.5967, 0.7052], ["Al", 0.342, 0.3407, 0.9483], ["Al", 0.8043, 0.9741, 0.6218], ["O", 0.1733, 0.8023, 0.9619], ["Al", 0.0065, 0.6684, 0.9479], ["O", 0.8646, 0.6921, 0.9616], ["O", 0.9989, 0.6615, 0.9134], ["Sr", 0.9715, 0.8021, 0.6425], ["Sr", 0.6778, 0.018, 0.8412], ["Sr", 0.1455, 0.1856, 0.6358], ["Sr", 0.6401, 0.4735, 0.9077], ["Al", 0.6395, 0.7568, 0.8941], ["O", 0.2999, 0.5416, 0.6887], ["O", 0.9848, 0.5377, 0.7363], ["O", 0.1273, 0.7682, 0.8504], ["O", 0.7037, 0.5308, 0.6582], ["Al", 0.4794, 0.5499, 0.7811], ["O", 0.3204, 0.8186, 0.7319], ["O", 0.675, 0.3163, 0.9645], ["O", 0.8031, 0.8476, 0.8367], ["Al", 0.4661, 0.9742, 0.7201], ["O", 0.6161, 0.8942, 0.8846], ["Sr", 0.959, 0.8049, 0.8747]]}, "definitions": "The barrier for holes is the channel's valence edge less the insulator's, and that for electrons is the insulator's conduction edge less the channel's. By our own rule, the glass's valence edge passes over one filled level for every 20 anions, which in oxides usually puts it 0.2 to 0.7 eV under the highest, and with nitrogen can put it further. Its conduction edge passes over up to as many empty levels that are spread over fewer than ten atoms.", "notes_on_the_results": {"known_limit": "Against 12 measured cases on GaN and SiC, ten of this method's conduction edges were within about 0.8 eV, as often high as low. MgO's was about 3 eV too low, and that of an oxide of Al and Ti 1.5 eV too high. So a change in the barrier for electrons between insulators was no better than predicting none. "}, "run_times": ["r²SCAN and HSE06 on the channel's crystal (4 atoms): 11 s on 16 vCPUs (Intel Xeon).", "melt, quench and vibrations of the glass with PET-MAD, 6 runs (115 atoms): 1,566 to 2,793 s each on 4 vCPUs (AMD EPYC).", "r²SCAN relaxation of the glass in the DFT code, 6 runs (115 atoms): 110 to 306 s each on 16 vCPUs (AMD EPYC, Intel Xeon).", "levels of the glass in the DFT code, once with HSE06 and twice with dielectric-dependent PBE0, 6 runs (115 atoms): 234 to 694 s each on 16 vCPUs (AMD EPYC, Intel Xeon).", "melt and quench of the insulator on the channel with PET-MAD, 10 runs (299 atoms): 1,103 to 1,937 s each on 16 vCPUs (AMD EPYC).", "r²SCAN relaxation of the stack in the DFT code, 10 runs (389 atoms): 391 to 664 s each on 16 vCPUs (AMD EPYC, Intel Xeon)."]}